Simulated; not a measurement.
{"formula": "Cs3Li2GaMo4O16", "space_group": "I-42d", "property": "elastic stiffness", "method": {"name": "r²SCAN, from the stresses under strains of about 1% with the atoms relaxed, at 0 K", "program": "dft", "known_error": "In our tests of r²SCAN on semiconductors and insulators without moments, the bulk modulus was typically 6% from the measured one (167 crystals), and the shear modulus 4%, mostly too high (57)."}, "notes": ["The constants are the independent ones, in Voigt's notation, with x along a and y in the plane of a and b.", "The first three moduli are a polycrystal's, as Hill's means of Reuss's and Voigt's bounds, and they give the sound speeds and the Debye temperature. The hydrostatic bulk modulus is a single crystal's, in the limit of zero pressure. The minimum conductivity is Cahill's estimate of what vibrations alone would carry in the same solid fully disordered, at high temperature, and isn't the crystal's.", "An elastically stable crystal can still have unstable vibrations.", "The remaining notes are on the crystal's structure and ground state.", "In a wide-gap oxide of Ti, V, Nb, Ta, Mo or W, the gap in r²SCAN is typically 0 to 15% below the measured edge of absorption, by our tests."], "values": {"bulk_modulus_GPa": 23.2, "shear_modulus_GPa": 15.0, "young_modulus_GPa": 37.0, "poisson_ratio": 0.23, "elastically_stable": true, "elastic_constants_GPa": {"C11": 37.1, "C12": 15.0, "C13": 15.1, "C33": 44.8, "C44": 18.0, "C66": 15.7}, "density_g_per_cm3": 4.11, "hydrostatic_bulk_modulus_GPa": 23.1, "bulk_modulus_bounds_GPa": [23.1, 23.3], "shear_modulus_bounds_GPa": [14.8, 15.3], "universal_anisotropy_index": 0.18, "bulk_over_shear_modulus": 1.54, "young_moduli_along_x_y_z_GPa": [28.9, 28.9, 36.0], "linear_compressibilities_along_x_y_z_per_TPa": [15.8, 15.8, 11.7], "longitudinal_sound_speed_km_per_s": 3.24, "transverse_sound_speed_km_per_s": 1.91, "mean_sound_speed_km_per_s": 2.12, "debye_temperature_K": 243, "minimum_lattice_thermal_conductivity_W_per_m_K": 0.58}, "structure": {"cell": {"a": 12.19, "c": 12.201}, "sites": [["Cs", "4a", 0, 0, 0], ["Cs", "8d", 0.3634, 0.25, 0.125], ["Li", "8d", 0.8757, 0.25, 0.125], ["Ga", "4b", 0, 0, 0.5], ["Mo", "16e", 0.0975, 0.1507, 0.2779], ["O", "16e", 0.0316, 0.6594, 0.0344], ["O", "16e", 0.071, 0.681, 0.4456], ["O", "16e", 0.084, 0.589, 0.6642], ["O", "16e", 0.1583, 0.2196, 0.9621]], "relaxed_in": "r²SCAN", "starting_structure": "a calculated one from the Materials Project"}, "ground_state": {"method": "r²SCAN", "program": "dft", "energy_above_hull_meV_per_atom": 2, "magnetic_order": "none"}, "run_times": {"this_property": ["r²SCAN relaxation in a fixed cell for the elastic constants, 5 runs (52 atoms, 3×3×3 k-mesh): from 19 s (4 steps) to 1.9 min (8 steps) on 16 vCPUs, summing to 4.6 min."]}}